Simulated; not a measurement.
{"material": "amorphous As₂₅Si₁₅Se₃₇.₈Te₂₂.₂", "family": "chalcogenide glasses", "design": {"Ge": 0, "As": 25, "Sb": 0, "Si": 15, "Ga": 0, "chalcogens": {"Se": 63, "Te": 37}}, "nominal_atomic_percent": {"As": 25, "Si": 15, "Se": 37.8, "Te": 22.2}, "method": "A learned potential (a NEP fitted to r²SCAN-D3) cooled 16 melts of about 400 atoms from 1400 K at 0.5 K/ps in LAMMPS. The melts were cooled under 0.1 GPa, which was then released. The densities and neighbours are the potential's, at 300 K, over the 16 that stayed amorphous. The mean coordination counts an atom's neighbours, which lie within 1.18 times the sum of the covalent radii. The neighbours are counted in the same way. The rest are means over small cells, which the potential quenched faster. r²SCAN-D3 in the DFT code relaxed the atoms without spin, in a cell whose volume the potential had set, and HSE06 was run on the result. A gap lies between a cell's highest filled and lowest empty levels at Γ. The gap without tail states leaves about four orbitals per hundred atoms out of each band. The formation energy is from the elements' crystals, with no correction. The quench is many orders of magnitude faster than any real melt's, and the glass has no hydrogen or pores, so a deposited film may be denser or lighter. This composition may crystallise or unmix when it is really melted. In tests r²SCAN-D3 lowered the potential's resting cells by 20 to 75 meV/atom, so the potential's structures are approximate.", "check_against_measurements": {"summary": "This method's density was compared with 44 bulk chalcogenide glasses. It was 5% low on average and 12% low at worst, and a change between any two was off by 4.4% (root mean square). Between like glasses of one series it did no better than keeping the volume of an atom constant. The error follows the composition, for a reason that is unchecked. Ge–As–Se glasses with at most 25% Ge and at least 60% Se were 6 to 10% too light and GeS₂ 12%, while selenides with 33 to 40% Ge were within 2%, glasses with Ga within about 3%, and tellurides 0 to 5% too light. The number density is the same quantity over the known mean mass, so it has the same errors. No deposited film was compared, and nor was any gap, formation energy or coordination number.", "properties": {"density": {"bar": "met", "least_change_taken_as_resolved": "13%"}, "number density": {"bar": "met", "least_change_taken_as_resolved": "13%"}}}, "density_g_per_cm3": {"mean": 4.104, "standard_error": 0.012}, "atoms_per_nm3": {"mean": 30.468, "standard_error": 0.088}, "mean_coordination": {"mean": 2.574, "standard_error": 0.002}, "formation_energy_ev_per_atom": {"mean": -0.103, "standard_error": 0.004}, "r2scan_gap_ev": {"mean": 0.751, "standard_error": 0.039}, "r2scan_gap_without_tail_states_ev": {"mean": 1.445, "standard_error": 0.013}, "hse06_gap_ev": {"mean": 1.12, "standard_error": 0.031}, "hse06_gap_without_tail_states_ev": {"mean": 1.878, "standard_error": 0.019}, "each_glass_density_g_per_cm3": [4.081, 3.996, 4.149, 4.113, 4.079, 4.18, 4.107, 4.083, 4.13, 4.171, 4.042, 4.07, 4.155, 4.118, 4.08, 4.115], "neighbours": {"As": {"As": {"number": 1.076, "distance_angstrom": 2.515}, "Si": {"number": 0.072, "distance_angstrom": 2.415}, "Se": {"number": 0.862, "distance_angstrom": 2.435}, "Te": {"number": 1.007, "distance_angstrom": 2.656}}, "Si": {"As": {"number": 0.121, "distance_angstrom": 2.415}, "Si": {"number": 0.01, "distance_angstrom": 2.327}, "Se": {"number": 3.492, "distance_angstrom": 2.293}, "Te": {"number": 0.377, "distance_angstrom": 2.535}}, "Se": {"As": {"number": 0.57, "distance_angstrom": 2.435}, "Si": {"number": 1.386, "distance_angstrom": 2.293}, "Se": {"number": 0.002, "distance_angstrom": 2.34}, "Te": {"number": 0.043, "distance_angstrom": 2.61}}, "Te": {"As": {"number": 1.134, "distance_angstrom": 2.656}, "Si": {"number": 0.255, "distance_angstrom": 2.535}, "Se": {"number": 0.073, "distance_angstrom": 2.61}, "Te": {"number": 0.625, "distance_angstrom": 2.825}}}, "small_cells": {"asked": 6, "relaxed": 6, "with_hse06": 6, "whose_relaxation_ended_early": 0, "with_crystalline_order": 0}, "run_times": ["a learned potential's quench at 0.5 K/ps in LAMMPS, 4 melts to a run, 4 runs (400 to 401 atoms): 4,640 to 5,053 s each on 4 vCPUs (Intel Xeon).", "a learned potential's quench of 6 small cells in LAMMPS (80 atoms): 187 s on 4 vCPUs (Intel Xeon).", "r²SCAN-D3 relaxation, 6 runs (79 to 81 atoms): 96 to 230 s each on 16 vCPUs (AMD EPYC).", "r²SCAN-D3 single point, 6 runs (79 to 81 atoms): 10 to 23 s each on 16 vCPUs (AMD EPYC, Intel Xeon).", "HSE06 single point, 6 runs (79 to 81 atoms): 26 to 70 s each on 16 vCPUs (AMD EPYC, Intel Xeon)."]}